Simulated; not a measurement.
{"formula": "Cs2NaCeCl6", "space_group": "Fm-3m", "property": "orbital make-up of the electronic states", "method": {"name": "r²SCAN+U (U = 1 eV on Ce), with Löwdin's projections of the states", "program": "dft", "known_error": "We haven't tested it with a U on an f shell, and without a U another choice of orbitals often changes a share by 10 to 60% of itself, and typically moves a centre by 0.1 eV, or by 0.3 for an early metal's d and 0.7 for a metal's p."}, "notes": ["The DFT code projects the states on free atoms' orbitals, made orthogonal by Löwdin's method, and our own script averages over energy, so counts and shares are approximate.", "A shell's centre is the mean energy of the middle 80% of its filled states, over all its element's atoms, and its marks are the means around their 10% and 90% points. Its count includes its share of the bonds, so a formally empty shell has one too.", "Energies are from the valence-band top, and states are counted down to −12 eV, or −17 for Cs 5p, Ce 5d and Cl 3p. A shell may have gaps between its marks, so its centre is a mean and needn't be a level. Weight in a distant band can pull a mark far out, and the centre too.", "The U lowers the filled states of the shell that it acts on and raises the empty ones, so these figures depend on its size.", "The shares of the highest filled and the lowest empty state are means over any states that are degenerate with them. Those within 0.3 eV can differ, since a flatter band nearby can outweigh that state.", "The rest of the states lies in shells that aren't named, such as most elements' outer s, or in no orbital, as between the atoms. Most metals' empty p shells aren't projected on, so their neighbours' counts and shares take in part of that weight.", "The empty d shell of Cs isn't projected on, so the other atoms' shares take in part of that weight.", "The d shell of Ce is wide enough to take in part of the neighbours' states, so its weight in the filled states can be too high.", "These states are calculated without spin–orbit coupling, which would split Ce 4f and Cs 5p.", "The remaining notes are on the crystal's structure and ground state.", "In our tests on UO₂, CeO₂ and CeF₃, the gap in r²SCAN+U was about 1 to 3 eV too narrow (against the measured gaps in Chen and Kaltsoyannis, J. Phys. Chem. C 126, 11426, 2022; Lukens et al., Chemical Science, 2023; and Itoh et al., Journal of Luminescence, 2009).", "r²SCAN+U can choose the wrong magnetic order, or give one to a crystal that really has none."], "caution": "The crystal's structure or ground state is in some doubt; see the notes after the results.", "structure": {"cell": {"a": 10.963}, "sites": [["Cs", "8c", 0.25, 0.25, 0.25], ["Na", "4a", 0, 0, 0], ["Ce", "4b", 0.5, 0.5, 0.5], ["Cl", "24e", 0.2497, 0, 0]], "relaxed_in": "r²SCAN+U (U = 1 eV on Ce)", "starting_structure": "a calculated one from the Materials Project"}, "values": {"filled_shells": {"Cs 5p": {"electrons_per_atom": 6.0, "centre_eV": -8.22, "lower_mark_eV": -8.3, "upper_mark_eV": -8.2}, "Ce 5d": {"electrons_per_atom": 1.6, "centre_eV": null, "lower_mark_eV": null, "upper_mark_eV": -3.2}, "Ce 4f": {"electrons_per_atom": 1.2, "centre_eV": -0.27, "lower_mark_eV": -2.8, "upper_mark_eV": 0.0}, "Cl 3p": {"electrons_per_atom": 5.6, "centre_eV": -3.08, "lower_mark_eV": -3.9, "upper_mark_eV": -2.5}}, "shares_within_0.3_eV_of_the_valence_band_top_percent": {"Ce 4f": 100}, "shares_within_0.3_eV_of_the_conduction_band_bottom_percent": {"Ce 4f": 96, "Cl 3p": 3, "the rest": 1}, "shares_of_the_highest_filled_state_percent": {"Ce 4f": 100}, "shares_of_the_lowest_empty_state_percent": {"Ce 4f": 96, "Cl 3p": 2, "the rest": 2}, "other_spins_edge_below_the_valence_band_top_eV": 2.26, "other_spins_edge_above_the_conduction_band_bottom_eV": 0.85, "top_and_bottom_have_opposite_spins": false}, "ground_state": {"method": "r²SCAN+U", "program": "dft", "energy_above_hull_meV_per_atom": 0, "magnetic_order": "ferromagnetic", "kind_of_order_is_decided_in_this_method": false}, "notes_on_the_results": {"notes": ["Part of Ce 5d lies far down, among the s bands, which pull its lower mark down to −15.3 eV, and can pull its centre too, which comes out at −5.30 eV, so neither is given as a value.", "The highest energy at which Cs 5p holds most of the states is −8.15 eV, and the next band begins 3.65 eV above that.", "The remaining notes are on the crystal's structure and ground state.", "The magnetic order is undecided, since the lowest states are too close to rank with confidence. The spins lie 7.8 Å or more apart and hardly couple, so they would be paramagnetic at all but the lowest temperatures.", "The electrons with a U may settle in several states, and this is the lowest that a search found in this cell."]}, "run_times": {"this_property": ["r²SCAN+U single point with density of states (10 atoms, 4×4×4 k-mesh, 9×9×9 k-mesh for the density of states, spin-polarised): 15 s on 16 vCPUs (AMD EPYC)."]}}